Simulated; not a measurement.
{"formula": "Ni5GeB", "space_group": "P4/mmm", "property": "Bader charges", "method": {"name": "r²SCAN, with Bader's analysis of the density", "program": "our DFT code", "known_error": "In our tests on over 100 crystals, our DFT code's and VASP's mean charges of an element differed by 0.01 e in the median, and by about 0.3 e at most, in perchlorates, where our DFT code's match a calculation with all the electrons."}, "notes": ["Sites are numbered by element in the order of the structure's list, and are given only where an element's atoms differ by 0.05 e or more.", "A Bader charge is not an oxidation state: in a salt it's usually smaller, and in an alloy it also counts how the atoms share the space.", "Our own script averages the atoms' charges, and gives any maximum of the density on a bond between two like atoms of a non-metal or metalloid to those atoms.", "Electrons between the atoms, as in an electride, count as an atom's unless the density has a maximum there."], "caution": "The crystal's structure or ground state is in some doubt; see the notes after the results.", "structure": {"cell": {"a": 3.461, "c": 6.01}, "sites": [["Ni", "1a", 0, 0, 0], ["Ni", "4i", 0, 0.5, 0.3023], ["Ge", "1c", 0.5, 0.5, 0], ["B", "1b", 0, 0, 0.5]], "relaxed_in": "r²SCAN", "starting_structure": "a calculated one from the Alexandria database"}, "values": {"mean_charges_e": {"Ni": 0.01, "Ge": 0.23, "B": -0.28}, "charges_of_unlike_sites_e": {"Ni1": -0.08, "Ni2": 0.03}, "mean_basin_volumes_Å3": {"Ni": 10.4, "Ge": 12.2, "B": 7.6}}, "ground_state": {"method": "r²SCAN", "program": "our DFT code", "energy_above_hull_meV_per_atom": 41, "magnetic_order": "ferromagnetic", "kind_of_order_is_decided_in_this_method": false}, "notes_on_the_results": {"notes": ["The remaining notes are on the crystal's structure and ground state.", "The magnetic order is undecided, since the lowest states are too close to rank with confidence. DFT often gives a metal weak moments that the real one lacks, so this one's may not be real."]}, "run_times": {"this_property": ["Our DFT code, r²SCAN single point with Bader charges (7 atoms, 1,210 k-points, spin-polarised): 89 s on 4 vCPUs (AMD EPYC)."]}}